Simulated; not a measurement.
{"formula": "La2Rh4ZnSn3", "space_group": "P-4m2", "property": "electric field gradients and quadrupole couplings", "method": {"name": "r²SCAN", "program": "dft", "known_error": "In our tests on 74 crystals, 83 quadrupole couplings of various elements lay typically 10% from the measured ones, and within 25% four times in five, though small ones can be far off."}, "notes": ["The gradients are for atoms at rest. Vzz is the tensor's principal value of largest size. A coupling is the size of eQVzz/h, for the isotope's tabulated quadrupole moment Q (Stone, IAEA, INDC(NDS)-0833, 2021). A site's number counts its element's sites in the structure's order.", "Spin–orbit coupling is left out, which can move the gradients at and beside Sn. In our tests it moved some heavy elements' by next to nothing, and Bi's in Bi₂Se₃ by over half."], "values": {"sites": {"La": {"Vzz_1e21_V_per_m2": -3.37, "asymmetry": 0.45, "Vzz_axis": "at right angles to c", "isotope": "139La", "quadrupole_coupling_size_MHz": 16.8, "highest_NQR_line_MHz": 3.52}, "Rh1": {"Vzz_1e21_V_per_m2": 0.25, "asymmetry": 0.0}, "Rh2": {"Vzz_1e21_V_per_m2": 0.43, "asymmetry": 0.0}, "Rh3": {"Vzz_1e21_V_per_m2": 6.08, "asymmetry": 0.03}, "Zn": {"Vzz_1e21_V_per_m2": 2.13, "asymmetry": 0.0, "isotope": "67Zn", "quadrupole_coupling_size_MHz": 6.29, "highest_NQR_line_MHz": 1.89}, "Sn1": {"Vzz_1e21_V_per_m2": -6.19, "asymmetry": 0.0}, "Sn2": {"Vzz_1e21_V_per_m2": -6.35, "asymmetry": 0.14}}}, "structure": {"cell": {"a": 4.439, "c": 10.72}, "sites": [["La", "2g", 0, 0.5, 0.2539], ["Rh", "1a", 0, 0, 0], ["Rh", "1b", 0.5, 0.5, 0], ["Rh", "2g", 0, 0.5, 0.6275], ["Zn", "1c", 0.5, 0.5, 0.5], ["Sn", "1d", 0, 0, 0.5], ["Sn", "2g", 0, 0.5, 0.87]], "relaxed_in": "r²SCAN", "starting_structure": "a calculated one from the Alexandria database"}, "ground_state": {"method": "r²SCAN", "program": "dft", "energy_above_hull_meV_per_atom": 27, "magnetic_order": "none"}, "notes_on_the_results": {"notes": ["At Rh1, Rh2, Rh3, Zn, Sn1 and Sn2, a coarser mesh of k-points may change the gradient by up to a quarter, or by 0.04 × 10²¹ V/m² where it is small."]}, "run_times": {"this_property": ["r²SCAN single point with electric field gradients (10 atoms, 1,960 k-points): 34 s on 16 vCPUs (AMD EPYC).", "r²SCAN single point with electric field gradients (10 atoms, 864 k-points): 60 s on 4 vCPUs (AMD EPYC).", "Together these used 13 vCPU-minutes."]}}